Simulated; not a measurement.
{"formula": "C11H7Co2N3O7", "space_group": "P-1", "property": "refractive index and optical absorption", "method": {"name": "r²SCAN+rVV10 by independent particles, moved to HSE06's gap, without excitons, local fields, phonons or spin–orbit coupling", "program": "dft", "known_error": "We have no test on magnets, and in our tests on 54 other crystals with direct gaps over 1.2 eV, it missed the refractive index measured below the gap by 3% on average."}, "notes": ["The onsets share the error of HSE06's gap. In our tests on 44 magnetic insulators of 3d metals, HSE06 missed the measured gap, mostly an edge of absorption, by 0.7 eV on average, and was usually too wide.", "Coordinates of k are in the reciprocal axes of the conventional cell.", "The remaining notes are on the crystal's structure and ground state.", "Without a U, the gap in r²SCAN+rVV10 of a compound with moments on an open d shell can be several times too narrow.", "r²SCAN+rVV10 can choose the wrong magnetic order, or give one to a crystal that really has none."], "caution": "Some of these results are doubtful; see the notes after them.", "values": {"refractive_index_at_long_wavelengths": 1.76, "electronic_permittivity": 3.09, "refractive_index_at_589_nm": 1.79, "refractive_index_at_589_nm_by_polarisation": {"at 14° from a": 1.62, "at 31° from b": 1.85, "at 38° from c": 1.89}, "birefringence_at_long_wavelengths": 0.244, "birefringence_at_589_nm": 0.263, "abbe_number": 32, "onset_of_direct_absorption_at_1_per_μm_eV": 3.91, "onset_above_band_gap_eV": 0.13, "onset_of_direct_absorption_at_10_per_μm_eV": 4.85, "direct_absorption_at_589_nm_per_μm": 0, "efficiency_of_an_ideal_solar_cell_0.5_μm_thick_by_direct_absorption_percent": 0.1}, "structure": {"cell": {"a": 7.652, "b": 9.275, "c": 9.639, "alpha": 64.76, "beta": 88.07, "gamma": 73.77}, "sites": [["Co", "1a", 0, 0, 0], ["Co", "1f", 0.5, 0, 0.5], ["Co", "2i", 0.223, 0.2815, 0.1583], ["C", "2i", 0.1593, 0.537, 0.8292], ["C", "2i", 0.1789, 0.7512, 0.5665], ["C", "2i", 0.1971, 0.5845, 0.6647], ["C", "2i", 0.2126, 0.969, 0.3067], ["C", "2i", 0.218, 0.7961, 0.4141], ["C", "2i", 0.2365, 0.0024, 0.7444], ["C", "2i", 0.2504, 0.4639, 0.6088], ["C", "2i", 0.264, 0.676, 0.3587], ["C", "2i", 0.2763, 0.5109, 0.4536], ["C", "2i", 0.3125, 0.3864, 0.3884], ["C", "2i", 0.3911, 0.8131, 0.9499], ["O", "2i", -0.0066, 0.7579, 0.1322], ["O", "2i", 0.0538, 0.644, 0.8649], ["O", "2i", 0.1796, 0.0223, 0.1636], ["O", "2i", 0.2457, 0.0633, 0.3619], ["O", "2i", 0.2393, 0.388, 0.9255], ["O", "2i", 0.2457, 0.4399, 0.2496], ["O", "2i", 0.4004, 0.24, 0.475], ["N", "2i", 0.2274, 0.9301, 0.8974], ["N", "2i", 0.3939, 0.9344, 0.7046], ["N", "2i", 0.4947, 0.8128, 0.8372], ["H", "2i", 0.1118, 0.2617, 0.903], ["H", "2i", 0.0923, 0.6542, 0.1574], ["H", "2i", 0.1369, 0.8439, 0.6103], ["H", "2i", 0.13, 0.1052, 0.6625], ["H", "2i", 0.2665, 0.3339, 0.6845], ["H", "2i", 0.2931, 0.7131, 0.2403], ["H", "2i", 0.438, 0.7291, 0.0686]], "relaxed_in": "r²SCAN+rVV10", "starting_structure": "a measured one from the Crystallography Open Database"}, "ground_state": {"method": "r²SCAN+rVV10", "program": "dft", "energy_above_hull_meV_per_atom": 179, "magnetic_order": "ferrimagnetic", "kind_of_order_is_decided_in_this_method": false}, "notes_on_the_results": {"notes": ["Every transition is moved up by 2.12 eV, which makes the least direct gap 3.77 eV, as in HSE06. That is also its band gap.", "The transition across r²SCAN+rVV10's least direct gap, at the zone-boundary point k = (0, 0.5, 0), is forbidden or nearly so: its Kane energy 2|p|²/m is under 0.01 eV. The first transition at that point whose mean Kane energy is 1 eV or more lies 2.38 eV higher.", "Some polarisation reaches 1 per μm at 3.84 eV, and at 4.34 eV all of them do, a spread of 0.50 eV. The first polarisation lies at 46° from a and the last at 17° from a, 59° apart. In between, the strongest absorption falls back to 0.93 per μm, at 4.08 eV.", "Up to 11 eV, the mean ε₂, smoothed by 0.1 eV, has peaks of 0.65 at 4.8 eV, 3.8 at 6.7 eV and 2.3 at 8.5 eV.", "The shift exceeds the gap that it corrects, so the strength of the absorption near the edge is uncertain. Where that absorption is strong, the index is uncertain too, even at long wavelengths. In a magnet one shift for all transitions is crude, and those within an ion's own shell, which colour many such crystals, are missing.", "The remaining notes are on the crystal's structure and ground state.", "The crystal's relaxation moved far from the starting structure.", "The magnetic order is undecided, since the lowest states are too close to rank with confidence."]}, "run_times": {"this_property": ["HSE06 single point with band energies (60 atoms, 12 k-points, bands at 4 k-points, spin-polarised): 99 s on 32 vCPUs (AMD EPYC).", "r²SCAN+rVV10 single point with independent-particle optics (60 atoms, 72 k-points, 36-point k-mesh for the optics, 309 bands, k·p interpolation between the k-points, spin-polarised): 3.8 min on 16 vCPUs (AMD EPYC).", "r²SCAN+rVV10 single point with independent-particle optics (60 atoms, 72 k-points, 1 k-point for the optics, 98 empty bands, spin-polarised): 8.0 min on 16 vCPUs (AMD EPYC).", "Together these used 4.0 vCPU-hours."]}}